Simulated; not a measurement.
{"formula": "FeIr3", "space_group": "P4/mmm", "property": "optical response and colour of a metal", "method": {"name": "r²SCAN", "program": "dft", "known_error": "In our tests on 21 metals, its reflectance near 633 nm missed the measured one by 4 percentage points in the median, but by 19 to 28 in copper, TiN and AuAl₂, and in an earlier test by 38 in VN."}, "notes": ["The spectrum is that of independent particles, without local fields or spin–orbit coupling. The free electrons' damping isn't calculated, but taken as 0.1 eV. The transitions between bands are smeared by 0.1 eV, and their lifetimes, which would smooth peaks and dips, are left out.", "A reflectance is a flat surface's at normal incidence, and the colour is that of its mirror reflection in daylight. They and ε are means over polarisations. The film is free-standing and has that mean ε, and the sunlight is AM1.5G. The sphere is far smaller than the wavelength, and a value for a range is a mean over photon energy.", "These are the figures of the magnetic order that is given, and can change much with that order. The plasma energy and colour can be far off if the moments are false.", "The lowest plasmon is taken as the first energy at which ε₁ rises through zero with an ε₂ under 2, or under 5 if that zero is sharp.", "The remaining notes are on the crystal's structure and ground state.", "r²SCAN puts the magnetic metals Cr, Fe and Co too low in energy beside many of their compounds, so one that has been made can seem unstable, most of all where that element is among its competing phases.", "r²SCAN can give a metal moments that are too large, or that the real one lacks, and can choose the wrong order."], "caution": "The crystal's structure or ground state is in some doubt; see the notes after the results.", "structure": {"cell": {"a": 2.722, "c": 7.407}, "sites": [["Fe", "1a", 0, 0, 0], ["Ir", "1b", 0, 0, 0.5], ["Ir", "2h", 0.5, 0.5, 0.2412]], "relaxed_in": "r²SCAN", "starting_structure": "a calculated one from the Alexandria database"}, "values": {"unscreened_plasma_energy_of_free_electrons_eV": 5.51, "least_unscreened_plasma_energy_over_polarisations_eV": 4.56, "polarisation_of_plasmon_and_onset": "across c", "lowest_plasmon_eV": null, "interband_onset_eV": null, "reflectance_percent": {"450 nm": 69, "550 nm": 70, "633 nm": 72, "650 nm": 72}, "permittivity_at_633_nm": {"ε1": -18, "ε2": 38}, "interband_ε2": {"0.5 eV": 165, "0.75 eV": 104, "1 eV": 82, "1.25 eV": 68, "1.5 eV": 54, "2 eV": 37, "3 eV": 22, "5 eV": 7.4}, "plasmonic_quality_−ε1/ε2_at_633_nm": 0.46, "colour_CIELAB": {"L*": 87, "a*": 1, "b*": 1, "C*": 1}, "sunlight_absorbed_by_an_opaque_piece_percent": 25, "daylight_through_a_10_nm_film_percent": 10, "width_of_hyperbolic_range_eV": 0.0, "absorption_of_a_small_sphere_in_water_um2_per_um3": {"400 to 700 nm": 7.7, "700 to 1350 nm": 2.2}, "mean_interband_ε2_from_800_to_2500_nm": 88}, "ground_state": {"method": "r²SCAN", "program": "dft", "energy_above_hull_meV_per_atom": 51, "magnetic_order": "antiferromagnetic"}, "notes_on_the_results": {"notes": ["The free electrons' plasma energy is 5.51 eV (5.9 across c and 4.6 along c). The plasmon is given for light polarised across c, where the crystal conducts best. That polarisation's ε₁ first rises through zero at 8.13 eV, but with an ε₂ of 3.4 that is too damped to count as a plasmon. With such a loss a zero counts only if its width is under a fifth of its energy, and this one's width is 3.48 eV. That polarisation has no plasmon up to 24 eV.", "For light polarised across c, the ε₂ of the transitions between bands is already over 1 at 0.3 eV, the lowest energy that is looked at, so no onset is given.", "At 633 nm, depending on the polarisation, it reflects 71% across c and 74% along c, a contrast of 3 points.", "The absorption of a small sphere of it in water has no strong, clear peak between 0.5 and 5 eV, but rises to 58 μm² per μm³ by 5 eV. The sphere's plasmon needs ε₁ near −3.5 and a small ε₂.", "The remaining notes are on the crystal's structure and ground state.", "Another structure of this formula, one from the Materials Project in space group I4/mmm, lies 35 meV per atom below the crystal.", "Another structure of this formula, one from the Materials Project in space group Pm-3m, lies 20 meV per atom below the crystal."]}, "run_times": {"this_property": ["r²SCAN single point with independent-particle optics (8 atoms, 810 k-points, 405-point k-mesh for the optics, 145 bands, k·p interpolation between the k-points, spin-polarised): 2.6 min on 4 vCPUs (Intel Xeon)."]}}